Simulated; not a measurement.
{"formula": "K2NiVSe4", "space_group": "Fddd", "property": "Bader charges", "method": {"name": "r²SCAN+rVV10, with Bader's analysis of the density", "program": "our DFT code", "known_error": "In our tests on over 100 crystals, our DFT code's and VASP's mean charges of an element differed by 0.01 e in the median, and by about 0.3 e at most, in perchlorates, where our DFT code's match a calculation with all the electrons."}, "notes": ["A Bader charge is not an oxidation state: in a salt it's usually smaller, and in an alloy it also counts how the atoms share the space.", "Our own script averages the atoms' charges, and gives any maximum of the density on a bond between two like atoms of a non-metal or metalloid to those atoms.", "The remaining notes are on the crystal's structure and ground state.", "r²SCAN's large moments can open a gap in a chalcogenide or pnictide of Fe, Co or Ni that is really a metal, as FeSe is, though a real gap may also be over twice as wide.", "r²SCAN+rVV10 can choose the wrong magnetic order, or give one to a crystal that really has none."], "structure": {"origin_choice": 2, "cell": {"a": 5.508, "b": 13.255, "c": 23.218}, "sites": [["K", "16g", 0.125, 0.125, 0.3039], ["Ni", "8a", 0.125, 0.125, 0.125], ["V", "8b", 0.125, 0.125, 0.625], ["Se", "32h", 0.1195, 0.273, 0.8194]], "relaxed_in": "r²SCAN+rVV10", "starting_structure": "a calculated one from the Alexandria database"}, "values": {"mean_charges_e": {"K": 0.83, "Ni": 0.35, "V": 1.38, "Se": -0.85}, "mean_basin_volumes_Å3": {"K": 21.9, "Ni": 14.0, "V": 10.8, "Se": 35.8}}, "ground_state": {"method": "r²SCAN+rVV10", "program": "our DFT code", "energy_above_hull_meV_per_atom": 5, "magnetic_order": "antiferromagnetic"}, "run_times": {"this_property": ["Our DFT code, r²SCAN+rVV10 single point with Bader charges (16 atoms, 120 k-points, spin-polarised): 3.4 min on 16 vCPUs (Intel Xeon)."]}}